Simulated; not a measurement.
{"formula": "Bi2Mo2O9", "space_group": "P2_1/c", "property": "the electronic and static permittivities, Born charges and optical vibrations at Γ", "method": {"name": "the dielectric response, starting from the crystal as relaxed in r²SCAN+D3", "program": "our DFT code", "run_in": "r²SCAN+D3", "as_run": ["Our DFT code calculated the response to a field and the vibrations at Γ by perturbation theory in r²SCAN+D3, for the relaxed crystal."], "by_quantity": ["birefringence: r²SCAN+D3, of the electrons alone, at long wavelengths; in size", "refractive index: r²SCAN+D3, of the electrons alone, at long wavelengths"], "in_general": "Perturbation theory gives the electronic permittivity and, except in most magnets, the Born charges. Where it can't take the ground state's functional, another stands in. Harmonic vibrations give the ions' part. Against measurements, r²SCAN's electronic permittivity was typically 5% off (HSE06's 2%), at worst 31% high or 66% low, and the top frequency 3%. Across 120 crystals, r²SCAN's static permittivity was typically 4% off below 20, and 21% above. Our DFT code gives the electrons' response and force constants. A repeat uses VASP. Our own scripts take slopes where runs give only forces or Berry phases, impose symmetry and sum rules, find the modes, and apply Gonze and Lee's formulas."}, "notes": ["Our DFT code calculated the response to a field and the vibrations at Γ by perturbation theory in r²SCAN+D3, for the relaxed crystal."], "caution": "Some of these results are doubtful; see the notes after them.", "structure": {"cell": {"a": 11.813, "b": 10.776, "c": 16.744, "beta": 134.66}, "sites": [["Bi", "4e", 0.004, 0.123, 0.2446], ["Bi", "4e", 0.3388, 0.6234, 0.2528], ["Bi", "4e", 0.3458, 0.6224, 0.6026], ["Bi", "4e", 0.3557, 0.1202, 0.5997], ["Mo", "4e", 0.0032, 0.6261, 0.9202], ["Mo", "4e", 0.0055, 0.6275, 0.5875], ["Mo", "4e", 0.3287, 0.6224, 0.9174], ["Mo", "4e", 0.3371, 0.1325, 0.9196], ["O", "4e", 0.0852, 0.2426, 0.6823], ["O", "4e", 0.085, 0.5073, 0.9005], ["O", "4e", 0.0954, 0.0074, 0.9077], ["O", "4e", 0.0981, 0.7423, 0.695], ["O", "4e", 0.1388, 0.2058, 0.0387], ["O", "4e", 0.1496, 0.0532, 0.5991], ["O", "4e", 0.1561, 0.5621, 0.6007], ["O", "4e", 0.1671, 0.6897, 0.0571], ["O", "4e", 0.2078, 0.512, 0.8081], ["O", "4e", 0.216, 0.2532, 0.9001], ["O", "4e", 0.2173, 0.7425, 0.9091], ["O", "4e", 0.2224, 0.0128, 0.819], ["O", "4e", 0.4329, 0.5444, 0.0449], ["O", "4e", 0.4448, 0.0639, 0.0549], ["O", "4e", 0.4543, 0.6946, 0.9064], ["O", "4e", 0.4573, 0.1895, 0.9024], ["O", "4e", 0.4685, 0.7368, 0.7525], ["O", "4e", 0.4742, 0.006, 0.7484]], "relaxed_in": "r²SCAN+D3", "starting_structure": "a measured one from the Crystallography Open Database"}, "values": {"electronic_permittivity": 5.04, "static_permittivity": 31.3, "refractive_index": 2.245, "birefringence": 0.052, "lowest_optical_vibration_at_Γ_in_cm⁻¹": 39, "highest_vibration_at_Γ_without_the_longitudinal_shift_in_cm⁻¹": 922, "highest_vibration_at_Γ_with_the_longitudinal_shift_in_cm⁻¹": 926}, "notes_on_the_results": {"notes": ["Electronic permittivity ε∞, with the ions held: 5.14 along b, and from 4.91 to 5.07 in the plane of a and c, with a mean of 5.04. Well below the gap and above the vibrations, the mean gives a refractive index of 2.245, and the birefringence is 0.052.", "Born charges in e, as means over directions, with their range over an element's sites: Bi +5.00 to +6.01, Mo +4.98 to +5.35, O −2.65 to −1.75.", "Static permittivity, with the ions free and the cell held: 32.6 along b, and from 25.8 to 35.6 in the plane of a and c, with a mean of 31.3. Of the 26.3 that the ions add to the mean, 3.43 comes from the vibration at 65 cm⁻¹ (kinetic energy 52% Bi, 26% Mo and 21% O) and 2.63 from that at 92 cm⁻¹ (42% Bi, 35% O and 23% Mo). The lowest vibration that adds 0.1 or more is at 39 cm⁻¹ (77% Bi, 12% O and 12% Mo), and adds 0.14. The polar vibrations' mean frequency, weighted by what each adds and taken over inverse squares, is 79 cm⁻¹.", "Optical vibrations at Γ, without the longitudinal shift, run from 39 to 922 cm⁻¹, and number 309. The lowest one's kinetic energy is 77% Bi, 12% O and 12% Mo, and the highest one's 85% O and 15% Mo. With the field that a long polar wave brings, the highest frequency in any direction is 926 cm⁻¹."], "on_the_method": {"caveats": ["D3's coefficients change steeply with this crystal's size, which may have given it a false cell, energy, modulus or magnetic order."]}}, "run_times": {"this_calculation": ["Our DFT code, r²SCAN+D3 DFPT Γ-point phonons, permittivity and Born charges with their ground state (104 atoms, 12 k-points, further k-points of its own for the field's response): 65 min on 16 vCPUs (AMD EPYC)."]}}